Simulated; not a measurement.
{"formula": "Bi4Te3", "space_group": "R-3m", "property": "surface energy and work function", "of": {"face": "(0 0 0 1)", "terminations": ["Te, with Bi at 1.70 Å beneath it as cut", "Bi, with Bi at 1.65 Å beneath it as cut"]}, "method": {"name": "r²SCAN+rVV10 on a slab", "program": "dft", "known_error": "In our r²SCAN tests, work functions were 0.2 eV too low on average and up to 0.7 (37 faces of 16 crystals), and five elements' mean surface energies within 21% of measurement; compounds' are untested."}, "notes": ["The surface stress is rough: in our test on one face of a metal, it went from 0.8 to 1.9 N/m with the mesh and the thickness.", "Layers, chains or molecules can stay where the learned potential left them, with forces under the limit, so the outer atoms' moves are unsure.", "The cut breaks only long contacts, 17.5 Bi–Te (3.62 Å) per nm², for the two new faces together.", "The slab's two sides differ, so its energy and stress are their means, and any pair of numbers is in the order of the terminations.", "The slab is bare and stoichiometric. A learned potential (PET-OMat) chose its cut and starting positions, from which r²SCAN+rVV10 relaxed it, with its middle held. A reconstruction may have been missed, and no other thickness was tried.", "The values leave out spin–orbit coupling."], "caution": "The crystal's structure or ground state is in some doubt; see the notes after the results.", "structure": {"cell": {"a": 4.449, "c": 42.438}, "sites": [["Bi", "6c", 0, 0, 0.1472], ["Bi", "6c", 0, 0, 0.2863], ["Te", "3a", 0, 0, 0], ["Te", "6c", 0, 0, 0.4205]], "relaxed_in": "r²SCAN+rVV10", "starting_structure": "a measured one from the Crystallography Open Database", "slab": {"atoms": 7, "thickness_A": 14.1, "surface_cell": {"a": 4.45, "b": 4.45, "gamma": 120.0}}}, "values": {"mean_surface_energy_J_per_m2": 0.21, "work_function_eV": [4.71, 4.46], "mean_tensile_surface_stress_averaged_over_directions_N_per_m": 0.7, "outer_atoms_move_out_from_slab_middle_A": [{"Te": 0.0}, {"Bi": 0.06}]}, "ground_state": {"method": "r²SCAN+rVV10", "program": "dft", "energy_above_hull_meV_per_atom": 0, "magnetic_order": "none"}, "notes_on_the_results": {"notes": ["The slab has a gap of 0.15 eV, at whose middle the Fermi level is taken.", "The remaining notes are on the crystal's structure and ground state.", "The ground state's bands, in r²SCAN+rVV10, touch or overlap only slightly, and that functional can close a real gap."]}, "run_times": {"this_property": ["The learned potential PET-OMat, first guess at the structure, which DFT may not use (7 atoms): 10 s on 4 vCPUs (AMD EPYC).", "The learned potential PET-OMat, screening and relaxations of candidate slabs, 3 runs (at most 128 atoms): from 42 s (1 face) to 3.6 min (15 faces) on 16 vCPUs (AMD EPYC), summing to 5.1 min.", "r²SCAN+rVV10 relaxation in a fixed cell, 4 runs (cell with vacuum): from 42 s (7 atoms, 81 k-points, 5 steps) to 17 min (56 atoms, 15 k-points, 5 steps) on 16 vCPUs (AMD EPYC), summing to 28 min.", "r²SCAN+rVV10 single point (7 atoms, 169 k-points, cell with vacuum): 45 s on 4 vCPUs (Intel Xeon).", "r²SCAN+rVV10 single point, 7 runs: from 16 s (7 atoms, 845 k-points) to 21 min (56 atoms, 28 k-points, cell with vacuum) on 16 vCPUs (AMD EPYC), summing to 29 min.", "r²SCAN+rVV10 single point with band energies (7 atoms, 169 k-points, bands at 16 k-points, cell with vacuum): 68 s on 4 vCPUs (AMD EPYC).", "Together these used 17 vCPU-hours.", "These runs were for 4 cuts of its faces together."]}}